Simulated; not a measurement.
{"formula": "BaCoIrO6", "space_group": "P312", "property": "a calculation that gave no result", "of": {"calculation": "a fit to the energies of spin orders", "settings": {"transition": "Néel"}}, "method": {"name": "a fit to the energies of spin orders, for the crystal as relaxed in r²SCAN+U (U = 2.3 eV on Co)", "program": "The DFT code for the ground state"}, "notes": ["The remaining notes are on the crystal's structure and ground state.", "The ground state leaves out spin–orbit coupling, which may narrow its gap.", "r²SCAN+U can choose the wrong magnetic order, or give one to a crystal that really has none."], "caution": "The crystal's structure or ground state is in some doubt; see the notes after the results.", "structure": {"cell": {"a": 5.079, "c": 5.667}, "sites": [["Ba", "1a", 0, 0, 0], ["Co", "1d", "1/3", "2/3", 0.5], ["Ir", "1f", "2/3", "1/3", 0.5], ["O", "6l", 0.0044, 0.397, 0.6874]], "relaxed_in": "r²SCAN+U (U = 2.3 eV on Co)", "starting_structure": "a calculated one from the Alexandria database"}, "ground_state": {"method": "r²SCAN+U", "program": "dft", "energy_above_hull_meV_per_atom": 40, "magnetic_order": "antiferromagnetic"}, "notes_on_the_results": {"notes": ["Like atoms have unlike moments in this crystal, so its orders don't differ by their spins' directions alone.", "The remaining notes are on the crystal's structure and ground state.", "In its magnetic order, a distortion strains the crystal by up to 0.6% and shifts atoms by up to 0.01 Å, which is averaged out in the structure that is given.", "Where a spin is spread over several atoms, as here, the gap in r²SCAN+U was mostly from a tenth to nearly all of HSE06's in our tests."]}}